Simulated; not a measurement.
{"formula": "SrCa2F7", "space_group": "Cm", "property": "band gap and magnetic moments under pressure", "method": {"name": "r²SCAN, from cells of slightly less and more volume with the shape and atoms relaxed, at 0 K", "program": "dft", "known_error": "In our tests of r²SCAN on nine mostly stiff crystals without moments, the gap's dE/d ln V was on average 1.0 eV from the measured one and its dE/dP 7 meV per GPa, though a soft crystal's error per GPa can be many times that, and those tests say nothing of a magnet's slopes."}, "notes": ["The remaining notes are on the crystal's structure and ground state.", "Where the moments lie on non-metals, the gap in r²SCAN can be far narrower than a hybrid functional's.", "r²SCAN can choose the wrong magnetic order, or give one to a crystal that really has none."], "caution": "Some of these results are doubtful; see the notes after them.", "structure": {"cell": {"a": 6.791, "b": 3.982, "c": 9.895, "beta": 93.66}, "sites": [["Sr", "2a", 0, 0, 0], ["Ca", "2a", 0.2844, 0, 0.3531], ["Ca", "2a", 0.639, 0, 0.6674], ["F", "2a", 0.2982, 0, 0.588], ["F", "2a", 0.3477, 0, 0.0906], ["F", "2a", 0.6182, 0, 0.4358], ["F", "2a", 0.6483, 0, 0.1765], ["F", "2a", 0.6585, 0, 0.9021], ["F", "2a", 0.9367, 0, 0.2814], ["F", "2a", 0.9794, 0, 0.7436]], "relaxed_in": "r²SCAN", "starting_structure": "a calculated one from the Alexandria database"}, "values": {"gap_slope_with_pressure_meV_per_GPa": -12.4, "gap_slope_with_log_volume_eV": 0.98, "least_direct_gap_slope_with_log_volume_eV": 0.98, "log_moment_slope_with_log_volume": 0.07, "hydrostatic_bulk_modulus_GPa": 78.6}, "ground_state": {"method": "r²SCAN", "program": "dft", "energy_above_hull_meV_per_atom": 63, "band_gap_eV": 1.29, "magnetic_order": "ferromagnetic", "kind_of_order_is_decided_in_this_method": false}, "notes_on_the_results": {"notes": ["With 2% less and more volume (steps of 0.02 in ln V), and the shape and atoms relaxed, in the same magnetic order, the pressure changes by +1.67 and −1.47 GPa, which is a bulk modulus of 78.6 GPa. Each 1% of volume changes a by 0.34%, b by 0.23% and c by 0.44%, and the angles too.", "The r²SCAN gap changes by −18 meV when squeezed and by +21 meV when stretched, so dE/d ln V is 0.98 eV and dE/dP is −12.4 meV per GPa.", "The least direct gap changes by −17 meV when squeezed and by +22 meV when stretched, so its dE/d ln V is 0.98 eV and its dE/dP is −12.5 meV per GPa.", "The integral of the spin density's size, which is 0.11 μB per atom, changes by −0.14% when squeezed and by +0.15% when stretched, so d ln m/d ln V is 0.07. The net moment doesn't change.", "A slope of under 1 eV in the volume is within the method's error, so even its sign is unsure.", "The remaining notes are on the crystal's structure and ground state.", "The magnetic order is undecided, since the lowest states are too close to rank with confidence."]}, "run_times": {"this_property": ["r²SCAN relaxation in a fixed cell, 9 runs (10 atoms, 300 k-points, spin-polarised): from 27 s (4 steps) to 39 s (7 steps) on 16 vCPUs (AMD EPYC), summing to 4.8 min.", "r²SCAN single point with band energies, 3 runs (10 atoms, 300 k-points, bands at 65 k-points, spin-polarised): 16 s each on 16 vCPUs (AMD EPYC), summing to 48 s.", "Together these used 89 vCPU-minutes."]}}